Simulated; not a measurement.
{"formula": "Ra2Mn(OH)6", "space_group": "P2_1/c", "property": "electric field gradients and quadrupole couplings", "method": {"name": "r²SCAN+U (U = 1.7 eV on Mn)", "program": "dft", "known_error": "In our tests on 74 crystals, none a known magnet or with a U, 83 quadrupole couplings lay typically 10% from the measured ones, but small ones can be far off, and in four salts with nearly degenerate d orbitals Fe's Mössbauer splittings were mostly 1.6 to 3 times too large."}, "notes": ["The gradients are for atoms at rest. Vzz is the tensor's principal value of largest size. A coupling is the size of eQVzz/h, for the isotope's tabulated quadrupole moment Q (Stone, IAEA, INDC(NDS)-0833, 2021). A site's number counts its element's sites in the structure's order.", "We haven't compared a gradient at Ra with measurement, so the known error doesn't cover it.", "The gradients are those of the magnetic state, whose order, uneven filling of the orbitals or slight distortion can give a site a gradient or an asymmetry that the structure's symmetry forbids. Where it makes a site's atoms differ, the largest is given. An NQR line leaves out the hyperfine field of that order, which would split it.", "Our tests had no ²H. Where water or a CH₃, NH₃ or NH₄ group turns, a measured coupling is an average, and can be far smaller.", "The values leave out spin–orbit coupling.", "The remaining notes are on the crystal's structure and ground state.", "Nearly all the compounds of Ra from which the hull is built are copies of like elements' compounds, so a missing competing phase is likelier than usual.", "In our tests on oxides of divalent Mn or Ni, the gap in r²SCAN with a U was mostly too narrow, by up to 1.8 eV.", "r²SCAN+U can choose the wrong magnetic order, or give one to a crystal that really has none."], "values": {"sites": {"Ra": {"Vzz_1e21_V_per_m2": 14.2, "asymmetry": 0.52}, "Mn": {"Vzz_1e21_V_per_m2": 5.39, "asymmetry": 0.43, "Vzz_axis": "towards a neighbouring O", "isotope": "55Mn", "quadrupole_coupling_size_MHz": 43.0, "highest_NQR_line_MHz": 12.5}, "O1": {"Vzz_1e21_V_per_m2": 12.7, "asymmetry": 0.19, "isotope": "17O", "quadrupole_coupling_size_MHz": 7.86, "highest_NQR_line_MHz": 2.34}, "O2": {"Vzz_1e21_V_per_m2": 13.0, "asymmetry": 0.14, "isotope": "17O", "quadrupole_coupling_size_MHz": 8.07, "highest_NQR_line_MHz": 2.41}, "O3": {"Vzz_1e21_V_per_m2": 12.7, "asymmetry": 0.22, "isotope": "17O", "quadrupole_coupling_size_MHz": 7.86, "highest_NQR_line_MHz": 2.34}, "H1": {"Vzz_1e21_V_per_m2": 4.31, "asymmetry": 0.01, "isotope": "2H", "quadrupole_coupling_size_MHz": 0.298, "highest_NQR_line_MHz": 0.224}, "H2": {"Vzz_1e21_V_per_m2": 4.36, "asymmetry": 0.0, "isotope": "2H", "quadrupole_coupling_size_MHz": 0.301, "highest_NQR_line_MHz": 0.226}, "H3": {"Vzz_1e21_V_per_m2": 4.22, "asymmetry": 0.02, "isotope": "2H", "quadrupole_coupling_size_MHz": 0.292, "highest_NQR_line_MHz": 0.22}}}, "structure": {"cell": {"a": 6.156, "b": 6.434, "c": 10.659, "beta": 124.73}, "sites": [["Ra", "4e", 0.2645, 0.0533, 0.7468], ["Mn", "2a", 0, 0, 0], ["O", "4e", 0.1766, 0.0136, 0.2459], ["O", "4e", 0.2227, 0.7264, 0.0309], ["O", "4e", 0.3463, 0.2178, 0.0407], ["H", "4e", 0.2817, 0.1672, 0.4697], ["H", "4e", 0.32, 0.7158, 0.9852], ["H", "4e", 0.328, 0.5723, 0.8152]], "relaxed_in": "r²SCAN+U (U = 1.7 eV on Mn)", "starting_structure": "a guess, made by putting other elements into another crystal's structure, with its cell estimated from like compounds, by learned potentials and a fit to DFT's volumes"}, "ground_state": {"method": "r²SCAN+U", "program": "dft", "energy_above_hull_meV_per_atom": 0, "magnetic_order": "antiferromagnetic"}, "notes_on_the_results": {"notes": ["By Löwdin's projections, Mn's d orbitals hold 5.21 electrons, and dxy + dx²−y² − (dxz + dyz)/2 − dz² is +0.03, with z along the axis of Vzz. These counts move charge from anions to cations, so they compare only between sites with like neighbours, and to about 0.03 electron. A positive imbalance makes Vzz more positive, but uneven p orbitals, which aren't counted, often outweigh it."]}, "run_times": {"this_property": ["r²SCAN+U single point with electric field gradients (30 atoms, 120 k-points, spin-polarised): 74 s on 16 vCPUs (Intel Xeon).", "r²SCAN+U single point (30 atoms, 120 k-points, spin-polarised): 2.3 min on 16 vCPUs (Intel Xeon).", "Together these used 57 vCPU-minutes."]}}